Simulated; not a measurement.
{"formula": "HfCoAl3", "space_group": "Pnma", "property": "orbital make-up of the electronic states", "method": {"name": "r²SCAN, with Löwdin's projections of the states", "program": "our DFT code", "known_error": "In our tests on 61 crystals, our DFT code and VASP agreed within 0.05 eV on a centre and 1 point on a share nine times in ten, but another choice of orbitals often changes a share by 10 to 60% of itself, and typically moves a centre by 0.1 eV, or by 0.3 for an early metal's d and 0.7 for a metal's p."}, "notes": ["Our DFT code projects the states on free atoms' orbitals, made orthogonal by Löwdin's method, and our own script averages over energy, so counts and shares are approximate.", "A shell's centre is the mean energy of the middle 80% of its filled states, over all its element's atoms, and its marks are the means around their 10% and 90% points. Its count includes its share of the bonds, so a formally empty shell has one too.", "Energies are from the Fermi level, and states are counted down to −12 eV, or −17 for Hf 5d and Al 3p. A shell may have gaps between its marks, so its centre is a mean and needn't be a level. Weight in a distant band can pull a mark far out, and the centre too.", "Densities of states are of both spins, and are converged to about 5%, except beside narrow peaks and in dips. Those at the Fermi level are averaged over about 0.1 eV, so beside a steep edge they take in its tail.", "The rest of the states lies in shells that aren't named, such as most elements' outer s, or in no orbital, as between the atoms. Most metals' empty p shells aren't projected on, so their neighbours' counts and shares take in part of that weight.", "These states are calculated without spin–orbit coupling, which would split Hf 5d.", "The remaining notes are on the crystal's structure and ground state.", "r²SCAN puts the magnetic metals Cr, Fe and Co too low in energy beside many of their compounds, so one that has been made can seem unstable, most of all where that element is among its competing phases."], "values": {"filled_shells": {"Hf 5d": {"electrons_per_atom": 3.1, "centre_eV": -2.08, "lower_mark_eV": -5.4, "upper_mark_eV": -0.3}, "Co 3d": {"electrons_per_atom": 8.1, "centre_eV": -1.77, "lower_mark_eV": -3.4, "upper_mark_eV": -0.6}, "Al 3p": {"electrons_per_atom": 2.3, "centre_eV": -3.59, "lower_mark_eV": -7.6, "upper_mark_eV": -0.8}}, "states_at_the_fermi_level_per_eV_per_atom": 0.55, "mean_states_per_eV_per_atom_in_ranges_from_the_fermi_level": {"−1.5 to 0 eV": 0.82, "−0.3 to 0 eV": 0.69, "0 to 0.3 eV": 0.49, "0 to 1.5 eV": 0.35}, "shares_at_the_fermi_level_percent": {"Hf 5d": 38, "Co 3d": 30, "Al 3p": 24, "the rest": 8}, "states_at_the_fermi_level_per_eV_per_atom_of_its_element": {"Hf 5d": 1.06, "Co 3d": 0.84, "Al 3p": 0.22}}, "structure": {"cell": {"a": 7.918, "b": 3.87, "c": 10.164}, "sites": [["Hf", "4c", 0.191, 0.25, 0.0122], ["Co", "4c", 0.112, 0.25, 0.3542], ["Al", "4c", 0.0529, 0.25, 0.5818], ["Al", "4c", 0.3514, 0.25, 0.7189], ["Al", "4c", 0.3939, 0.25, 0.296]], "relaxed_in": "r²SCAN", "starting_structure": "a calculated one from the Alexandria database"}, "ground_state": {"method": "r²SCAN", "program": "our DFT code", "energy_above_hull_meV_per_atom": 105, "magnetic_order": "none"}, "notes_on_the_results": {"notes": ["Within 1.5 eV of the Fermi level the density of states, per eV and atom and averaged over about 0.1 eV, is highest (1.07) at −1.20 eV. Within 1.5 eV of the Fermi level it is lowest (0.25) at +1.10 eV."]}, "run_times": {"this_property": ["Our DFT code, r²SCAN single point with density of states (20 atoms, 180 k-points, 1,071-point k-mesh for the density of states): 66 s on 16 vCPUs (Intel Xeon)."]}}